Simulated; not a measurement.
{"formula": "K2CaMnCl6", "space_group": "R-3", "property": "relaxed structure and formation energy", "method": {"name": "r²SCAN+U+rVV10 (U = 1.7 eV on Mn)", "program": "dft", "known_error": "On oxides and halides with a U in our tests, it missed measured formation enthalpies by 0.03 eV per atom and volumes by 2% on average. Its competing phases and elements may have used any of our builds. Put on one zero, their energies agreed within 0.13 meV per atom in nine of ten, but about one magnetic run in fifty ended in another state."}, "notes": ["A learned potential took the relaxation's first steps, and DFT finished it. No distortion of lower symmetry was looked for, except any that an order of spins or orbitals brings, so the crystal may be unstable against one.", "The hull is built from a list of measured and predicted phases of these elements, in the same method. Most of those were relaxed by a learned potential and then loosely by DFT, which in a few left the potential's cell as it was.", "The energies of the metals with a U, and of O₂, F₂ and Cl₂, each have a shift that is fitted to measured formation enthalpies.", "The formation energy is relative to bcc K, fcc Ca, Mn's fitted energy and Cl₂'s fitted energy.", "Our list of phases has no other structure of this formula, so none was compared.", "Its gap is called direct or indirect in the zone of the magnetic cell, which is twice as large as the crystal's primitive cell and folds its bands.", "In our tests on five chlorides and bromides, the gap in r²SCAN with a U was up to 1.5 eV too narrow.", "r²SCAN+U+rVV10 can choose the wrong magnetic order, or give one to a crystal that really has none."], "structure": {"cell": {"a": 7.293, "c": 17.299}, "sites": [["K", "6c", 0, 0, 0.2584], ["Ca", "3a", 0, 0, 0], ["Mn", "3b", 0, 0, 0.5], ["Cl", "18f", 0.0141, 0.4321, 0.2489]], "relaxed_in": "r²SCAN+U+rVV10 (U = 1.7 eV on Mn)", "before_relaxation": {"source": "a calculated one from the Alexandria database", "space_group": "R-3", "cell": {"a": 7.37, "c": 17.69}, "sites": [["K", "6c", 0, 0, 0.2601], ["Ca", "3a", 0, 0, 0], ["Mn", "3b", 0, 0, 0.5], ["Cl", "18f", 0.0156, 0.4366, 0.2485]]}}, "values": {"formation_energy_eV_per_atom": -2.22, "energy_above_hull_meV_per_atom": 23, "band_gap_eV": 4.92, "gap_is_direct": true, "least_direct_gap_eV": 4.92, "density_g_per_cm3": 2.41, "volume_Å3_per_atom": 26.56, "magnetic_order": "antiferromagnetic", "kind_of_order_is_decided_in_this_method": true, "net_moment_μB_per_formula_unit": 0.0, "dimensions_of_bonding": 3, "is_polar": false, "nearest_neighbours_Å": {"Mn–Cl": 2.53, "Ca–Cl": 2.69, "K–Cl": 3.11}, "neighbours": {"K": "9 Cl (3 at 3.11, 3 at 3.46 and 3 at 3.76 Å) [3 more Cl at 4.20 Å]", "Ca": "6 Cl at 2.69 Å [CaCl₆ octahedron, angles 87 to 93°]", "Mn": "6 Cl at 2.53 Å [MnCl₆ octahedron]", "Cl": "1 Mn at 2.53 Å, 1 Ca at 2.69 Å and 3 K (1 at 3.11, 1 at 3.46 and 1 at 3.76 Å)"}, "lowest_mixture_of_other_formulas": [{"formula": "KCaCl3", "space_group": "Cmcm", "share_of_atoms": 0.5, "formation_energy_eV_per_atom": -2.567, "structure_is_by_analogy": true}, {"formula": "KMnCl3", "space_group": "Pnma", "share_of_atoms": 0.5, "formation_energy_eV_per_atom": -1.919, "structure_is_from": "the Materials Project"}], "energy_above_that_mixture_meV_per_atom": 23}, "notes_on_the_results": {"notes": ["Through its 6 Cl, Ca shares corners with 6 Mn. Through its 6 Cl, Mn shares corners with 6 Ca. That count leaves out K.", "The spins lie 7.1 Å or more apart and hardly couple, so they would be paramagnetic at all but the lowest temperatures.", "Occupations of the d shells' natural orbitals, out of 1 for each spin, with U = 1.7 eV on Mn: Mn, majority 1.00 × 3, 0.99 × 2 and minority 0.09 × 2, 0.03, 0.02 × 2."]}, "run_times": {"relaxation_and_ground_state": ["The learned potential PET-OMat, first guess at the structure, which DFT may not use (10 atoms): 9 s on 4 vCPUs (AMD EPYC).", "r²SCAN+U+rVV10 single point, 3 runs (10 atoms, spin-polarised): from 13 s (4×4×4 k-mesh, light settings) to 15 s (50 k-points) on 4 vCPUs (Intel Xeon), summing to 42 s.", "r²SCAN+U+rVV10 single point, 5 runs (spin-polarised): from 6 s (20 atoms, 32 k-points, light settings) to 45 s (20 atoms, 81 k-points) on 16 vCPUs, summing to 86 s.", "r²SCAN+U+rVV10 relaxation (10 atoms, 50 k-points, spin-polarised, 5 steps): 6 s on 16 vCPUs (AMD EPYC).", "r²SCAN+U+rVV10 single point with band energies, 2 runs (20 atoms, 81 k-points, spin-polarised): 12 s (bands at 18 k-points) and 48 s (bands at 33 k-points) on 16 vCPUs.", "Together these used 44 vCPU-minutes."]}}